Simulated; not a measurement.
{"formula": "ZnAlSn", "space_group": "P4/nmm", "property": "Bader charges", "method": {"name": "r²SCAN, with Bader's analysis of the density", "program": "our DFT code", "known_error": "In our tests on over 100 crystals, our DFT code's and VASP's mean charges of an element differed by 0.01 e in the median, and by about 0.3 e at most, in perchlorates, where our DFT code's match a calculation with all the electrons."}, "notes": ["A Bader charge is not an oxidation state: in a salt it's usually smaller, and in an alloy it also counts how the atoms share the space.", "Our own script averages the atoms' charges, and gives any maximum of the density on a bond between two like atoms of a non-metal or metalloid to those atoms.", "Electrons between the atoms, as in an electride, count as an atom's unless the density has a maximum there.", "The values leave out spin–orbit coupling.", "The remaining notes are on the crystal's structure and ground state.", "r²SCAN puts grey tin, the reference for Sn, about 0.1 eV per atom too far below white tin, the metal (against the real difference in Mehl et al., arXiv:2010.07168). So a metal's formation energy can be about 0.1 eV too high for each Sn atom, as our fit to measured intermetallics also finds, with a wide scatter. That changes its energy above the hull only where elemental Sn is a competing phase."], "values": {"mean_charges_e": {"Zn": -0.64, "Al": 0.62, "Sn": 0.02}, "mean_basin_volumes_Å3": {"Zn": 18.7, "Al": 14.2, "Sn": 25.4}}, "structure": {"origin_choice": 2, "cell": {"a": 4.082, "c": 7.002}, "sites": [["Zn", "2c", 0.25, 0.25, 0.2465], ["Al", "2a", 0.75, 0.25, 0], ["Sn", "2c", 0.25, 0.25, 0.6443]], "relaxed_in": "r²SCAN", "starting_structure": "a calculated one from the Alexandria database"}, "ground_state": {"method": "r²SCAN", "program": "our DFT code", "energy_above_hull_meV_per_atom": 139, "magnetic_order": "none"}, "run_times": {"this_property": ["Our DFT code, r²SCAN single point with Bader charges (6 atoms, 720 k-points): 15 s on 4 vCPUs (AMD EPYC)."]}}